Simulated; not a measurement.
{"formula": "CuBS2", "space_group": "P2_1", "property": "band gap under pressure", "method": {"name": "r²SCAN, from cells of slightly less and more volume with the shape and atoms relaxed, at 0 K", "program": "dft", "known_error": "In our tests of r²SCAN on nine mostly stiff crystals without moments, the gap's dE/d ln V was on average 1.0 eV from the measured one and its dE/dP 7 meV per GPa, though a soft crystal's error per GPa can be many times that."}, "notes": ["The remaining notes are on the crystal's structure and ground state.", "r²SCAN puts Cu's and Ag's filled d levels too high, so such a compound's gap is typically 0.6 to 1.1 eV too narrow, and can close."], "caution": "Some of these results are doubtful; see the notes after them.", "structure": {"cell": {"a": 3.927, "b": 4.74, "c": 6.786, "beta": 91.99}, "sites": [["Cu", "2a", 0.2232, 0, 0.1465], ["B", "2a", 0.0788, 0.1446, 0.63], ["S", "2a", 0.1968, 0.3287, 0.3977], ["S", "2a", 0.2686, 0.2554, 0.8613]], "relaxed_in": "r²SCAN", "starting_structure": "a calculated one from the Alexandria database"}, "values": {"gap_slope_with_pressure_meV_per_GPa": null, "gap_slope_with_log_volume_eV": null, "least_direct_gap_slope_with_log_volume_eV": null, "hydrostatic_bulk_modulus_GPa": 61.7}, "ground_state": {"method": "r²SCAN", "program": "dft", "energy_above_hull_meV_per_atom": 68, "band_gap_eV": 1.2, "magnetic_order": "none"}, "notes_on_the_results": {"notes": ["With 2% less and more volume (steps of 0.02 in ln V), and the shape and atoms relaxed, the pressure changes by +1.28 and −1.19 GPa, which is a bulk modulus of 61.7 GPa. Each 1% of volume changes a by 0.20%, b by 0.52% and c by 0.30%, and the angles too.", "The r²SCAN gap changes by −72 meV when squeezed and by +81 meV when stretched. Those make no single slope. The squeezed side alone gives a dE/d ln V of 3.60 eV and the stretched side 4.07, and neither counts as a result.", "The least direct gap changes by −67 meV when squeezed and by +76 meV when stretched. Those make no single slope. The squeezed side alone gives a dE/d ln V of 3.33 eV and the stretched side 3.79, and neither counts as a result.", "The remaining notes are on the crystal's structure and ground state.", "The crystal lies 68 meV per atom above another structure of this formula, one from the Materials Project in space group I-42d."]}, "run_times": {"this_property": ["r²SCAN relaxation in a fixed cell, 9 runs (8 atoms, 280 k-points): from 7 s (2 steps) to 19 s (6 steps) on 16 vCPUs (AMD EPYC), summing to 1.8 min.", "r²SCAN single point with band energies, 3 runs (8 atoms, 72 k-points): from 11 s (bands at 81 k-points) to 12 s (bands at 74 k-points) on 4 vCPUs (AMD EPYC), summing to 35 s.", "Together these used 32 vCPU-minutes."]}}